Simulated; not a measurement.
{"formula": "K4Tb3HoS8", "space_group": "R-3m", "property": "band gap", "method": {"name": "HSE06, without phonons or spin–orbit coupling", "program": "our DFT code", "known_error": "In our tests on six semiconductors with 4f electrons in the core, HSE06's gap was narrower than the measured one, mostly an edge of absorption, by 0.35 eV on average and by up to 0.6."}, "notes": ["Whether the gap is direct is left open, since the calculated cell is nearly 4 copies of a smaller one, whose bands it folds together.", "Real 4f levels can lie within the gap, and absorb light below it.", "The remaining notes are on the crystal's structure and ground state.", "Tb and Ho are calculated as trivalent, with their 4f electrons held in the core, so those moments and levels are left out. Their PAW files are pslibrary's, regenerated with an added f projector that was set by agreement with VASP."], "structure": {"cell": {"a": 8.055, "c": 21.802}, "sites": [["K", "3a", 0, 0, 0], ["K", "9e", 0.5, 0, 0], ["Tb", "9d", 0.5, 0, 0.5], ["Ho", "3b", 0, 0, 0.5], ["S", "6c", 0, 0, 0.2351], ["S", "18h", 0.1656, 0.8344, 0.5681]], "relaxed_in": "r²SCAN+rVV10", "starting_structure": "a calculated one from the Alexandria database"}, "values": {"band_gap_eV": 3.2, "gap_type": null, "least_direct_gap_eV": null}, "ground_state": {"method": "r²SCAN+rVV10", "program": "our DFT code", "energy_above_hull_meV_per_atom": 0, "band_gap_eV": 2.6, "magnetic_order_without_4f_moments": "none"}, "run_times": {"this_property": ["Our DFT code, HSE06 single point with band energies (16 atoms, 3×3×3 k-mesh, bands at 3 k-points): 2.5 min on 16 vCPUs (Intel Xeon)."]}}